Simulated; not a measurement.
{"formula": "Mg6AgGa2", "space_group": "C2/m", "property": "orbital make-up of the electronic states", "method": {"name": "r²SCAN, with Löwdin's projections of the states", "program": "our DFT code", "known_error": "In our tests on 61 crystals, our DFT code and VASP agreed within 0.05 eV on a centre and 1 point on a share nine times in ten, but another choice of orbitals often changes a share by 10 to 60% of itself, and typically moves a centre by 0.1 eV, or by 0.3 for an early metal's d and 0.7 for a metal's p."}, "notes": ["Our DFT code projects the states on free atoms' orbitals, made orthogonal by Löwdin's method, and our own script averages over energy, so counts and shares are approximate.", "A shell's centre is the mean energy of the middle 80% of its filled states, over all its element's atoms, and its marks are the means around their 10% and 90% points. Its count includes its share of the bonds, so a formally empty shell has one too.", "Energies are from the Fermi level, and states are counted down to −12 eV, or −17 for Ga 4s and Ga 4p. A shell may have gaps between its marks, so its centre is a mean and needn't be a level. Weight in a distant band can pull a mark far out, and the centre too.", "Densities of states are of both spins, and are converged to about 5%, except beside narrow peaks and in dips. Those at the Fermi level are averaged over about 0.1 eV, so beside a steep edge they take in its tail."], "caution": "Some of these results are doubtful; see the notes after them.", "structure": {"cell": {"a": 8.265, "b": 4.811, "c": 8.859, "beta": 89.82}, "sites": [["Mg", "4i", 0.0008, 0, 0.6845], ["Mg", "4i", 0.3332, 0, 0.4474], ["Mg", "4i", 0.3329, 0, 0.0988], ["Ag", "2a", 0, 0, 0], ["Ga", "4i", 0.335, 0, 0.7679]], "relaxed_in": "r²SCAN", "starting_structure": "a calculated one from the Alexandria database"}, "values": {"filled_shells": {"Ag 4d": {"electrons_per_atom": 9.9, "centre_eV": -5.52, "lower_mark_eV": -5.8, "upper_mark_eV": -4.9}, "Ga 4s": {"electrons_per_atom": 1.7, "centre_eV": -6.34, "lower_mark_eV": -8.2, "upper_mark_eV": -2.1}, "Ga 4p": {"electrons_per_atom": 3.6, "centre_eV": -2.77, "lower_mark_eV": -5.4, "upper_mark_eV": -0.7}}, "states_at_the_fermi_level_per_eV_per_atom": 0.31, "mean_states_per_eV_per_atom_in_ranges_from_the_fermi_level": {"−1.5 to 0 eV": 0.32, "−0.3 to 0 eV": 0.34, "0 to 0.3 eV": 0.29, "0 to 1.5 eV": 0.36}, "shares_at_the_fermi_level_percent": {"Ga 4p": 29, "Ga 4s": 5, "Ag 4d": 1, "the rest": 65}, "states_at_the_fermi_level_per_eV_per_atom_of_its_element": {"Ag 4d": 0.028, "Ga 4s": 0.077, "Ga 4p": 0.41}}, "ground_state": {"method": "r²SCAN", "program": "our DFT code", "energy_above_hull_meV_per_atom": 79, "magnetic_order": "none"}, "notes_on_the_results": {"notes": ["Within 1.5 eV of the Fermi level the density of states, per eV and atom and averaged over about 0.1 eV, is highest (0.44) at +1.35 eV. Within 1.5 eV of the Fermi level it is lowest (0.28) at +0.10 eV.", "The rest of the states lies in shells that aren't named, such as most elements' outer s, or in no orbital, as between the atoms. At the Fermi level it is so large that the named shells are a poor description. Most metals' empty p shells aren't projected on, so their neighbours' counts and shares take in part of that weight.", "The remaining notes are on the crystal's structure and ground state.", "The crystal's structure is within 0.1 Å of space group P-3m1."]}, "run_times": {"this_property": ["Our DFT code, r²SCAN single point with density of states (9 atoms, 324 k-points, 2,048-point k-mesh for the density of states): 32 s on 16 vCPUs (AMD EPYC)."]}}